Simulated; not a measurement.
{"formula": "Y2AlF9", "space_group": "P-3m1", "property": "electronic permittivity and Born charges", "method": {"name": "HSE06 perturbation theory, with the ions held, on the structure from r²SCAN", "program": "dft", "known_error": "In our tests of HSE06 on 19 crystals without moments, the electronic permittivity was typically 2% from the measured one, and at worst 35% too low."}, "notes": ["The indices and the reflectance, at normal incidence, hold well below the gap and above the vibrations, and the polarisability is by Clausius and Mossotti's relation. A single permittivity is a mean over directions, and the single index and the reflectance follow from the mean electronic permittivity. The principal indices are listed lowest first, and the birefringence is their spread.", "Tensors have x along a and y in the plane of a and b, and a Born tensor is that of the atom at its site's listed position, with a row for each direction of the field. An element's sites are numbered in the structure's order.", "The structure's stability wasn't tested in HSE06.", "The remaining notes are on the crystal's structure and ground state.", "The gap of a halide in r²SCAN is typically 25 to 35% too narrow, by our tests."], "structure": {"cell": {"a": 5.77, "c": 7.152}, "sites": [["Y", "2d", "1/3", "2/3", 0.309], ["Al", "1a", 0, 0, 0], ["F", "3f", 0.5, 0, 0.5], ["F", "6i", 0.1487, 0.8513, 0.1445]], "relaxed_in": "r²SCAN", "starting_structure": "a calculated one, made by putting other elements into a structure from the Materials Project or the Crystallography Open Database and relaxing it with the learned potential PET-OMat"}, "values": {"electronic_permittivity": 1.85, "refractive_index": 1.36, "principal_refractive_indices": [1.358, 1.358, 1.363], "birefringence": 0.004, "reflectance_below_the_gap": 0.023, "electronic_polarisability_Å3_per_formula_unit": 10.9, "electronic_permittivity_tensor": [[1.85, 0, 0], [0, 1.85, 0], [0, 0, 1.86]], "born_charges_e": [{"site": "Y", "mean": 3.6, "tensor": [[3.58, 0, 0], [0, 3.58, 0], [0, 0, 3.65]]}, {"site": "Al", "mean": 3.17, "tensor": [[3.16, 0, 0], [0, 3.16, 0], [0, 0, 3.18]]}, {"site": "F1", "mean": -1.21, "tensor": [[-0.66, 0, 0], [0, -1.69, -0.85], [0, -0.73, -1.27]]}, {"site": "F2", "mean": -1.13, "tensor": [[-1.34, 0.36, -0.48], [0.36, -0.92, 0.28], [-0.52, 0.3, -1.11]]}]}, "ground_state": {"method": "r²SCAN", "program": "dft", "energy_above_hull_meV_per_atom": 73, "magnetic_order": "none"}, "notes_on_the_results": {"notes": ["The remaining notes are on the crystal's structure and ground state.", "The crystal's relaxation began in space group P321 with 12 atoms in the primitive cell, and ended within 0.03 Å of the higher symmetry of space group P-3m1."]}, "run_times": {"this_property": ["HSE06 single point (12 atoms, 18 k-points): 9 s on 16 vCPUs (AMD EPYC).", "HSE06 DFPT permittivity and Born charges with their ground state (12 atoms, 18 k-points, further k-points of its own for the field's response): 25 s on 16 vCPUs (AMD EPYC).", "Together these used 9.1 vCPU-minutes."]}}